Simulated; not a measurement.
{"formula": "Cu2ZnGeTe2S2", "space_group": "C2", "property": "lattice thermal conductivity", "of": {"temperature_K": 300}, "method": {"name": "the phonons' Boltzmann equation with three-phonon, four-phonon and isotope scattering, and wave-like tunnelling between branches, on forces from r²SCAN", "program": "The DFT code, phono3py 4.13 and FourPhonon 1.3, with our own scripts for the force constants", "known_error": "In our test of r²SCAN near 300 K on 44 crystals that are bonded in three dimensions, it lay typically 13% above single crystals' measured values and 50% above polycrystals', and one in ten was off by a factor of 2."}, "notes": ["Te and S are ordered here on sites with like surroundings, over which a real sample may mix them at random. The conductivity is the ordered model's. Scattering by disorder is left out, so the disordered alloy's may be several times lower, above all where it mixes unlike masses.", "The conductivity is a mean over directions, for the perfect lattice as it is at 0 K, whether or not that survives to this temperature.", "The force constants were fitted to the forces in 178 randomly displaced supercells, with Born charges found by perturbation theory with r²SCAN.", "The strongest bonds set the cubic forces' share, which says little of a loosely held atom.", "The carriers' medians are weighted by the heat that each mode carries, and that of the free path needn't be the product of the other two. These medians follow whichever modes still carry the heat, so more scattering can raise them.", "Branches are counted from the lowest at each wavevector.", "The phonons' mesh has 1,210 wavevectors, and a listed mode's share of the heat is that of all its equivalent wavevectors together. The modes nearest Γ also stand for the longer waves that the mesh misses, so their shares, and those of the lowest frequencies, depend on the mesh.", "Tunnelling between branches is in the conductivity, and is left out of the shares of the heat and of the medians.", "The grains' walls are taken to scatter every phonon. The values by axis within one grain include tunnelling.", "Wavevectors q are in the reciprocal axes of the conventional cell.", "The values leave out spin–orbit coupling.", "The remaining notes are on the crystal's structure and ground state.", "r²SCAN puts Cu's and Ag's filled d levels too high, so such a compound's gap is typically 0.6 to 1.1 eV too narrow, and can close."], "structure": {"cell": {"a": 12.555, "b": 5.648, "c": 5.645, "beta": 115.85}, "sites": [["Cu", "4c", 0.2497, 0, 0.3055], ["Zn", "2a", 0, 0.5293, 0], ["Ge", "2b", 0, 0.964, 0.5], ["Te", "4c", 0.1364, 0.2413, 0.8805], ["S", "4c", 0.1242, 0.7493, 0.378]], "relaxed_in": "r²SCAN", "starting_structure": "a calculated one from the Open Quantum Materials Database"}, "values": {"conductivity_W_per_m_K": 6.3, "conductivity_by_axis_W_per_m_K": {"a": 6.4, "b": 6.4, "c": 6.4}, "principal_conductivities_W_per_m_K": [6.2, 6.4, 6.5], "isotopically_pure_conductivity_W_per_m_K": 6.5, "conductivity_in_100_nm_grains_W_per_m_K": 2.9, "conductivity_by_axis_within_one_100_nm_grain_W_per_m_K": {"a": 2.7, "b": 3.0, "c": 3.0}, "frequency_below_which_heat_is_carried_in_100_nm_grains_cm-1": {"50%": 47, "90%": 88}, "percent_of_heat_by_the_lowest_three_branches_in_100_nm_grains": 81, "lattice_thermal_diffusivity_mm2_per_s": 3.7, "isochoric_heat_capacity_MJ_per_m3_K": 1.72, "heat_carriers": {"median_free_path_nm": 110, "median_speed_km_per_s": 2.3, "median_lifetime_ps": 49, "percent_of_heat_capacity_that_carries_half_the_heat": 0.52}, "frequency_below_which_heat_is_carried_cm-1": {"50%": 37, "90%": 60}, "percent_of_heat_by_frequency_cm-1": {"0 to 20": 20, "20 to 30": 22, "30 to 40": 17, "40 to 50": 18, "50 to 60": 14, "60 to 70": 3, "70 to 80": 2, "80 to 90": 1, "over 90": 4}, "percent_of_heat_by_branch": {"1": 37, "2": 28, "3": 26, "4": 1, "5": 1, "6": 1, "7 to 24": 5}, "modes_that_carry_the_most_heat": [{"branch": 3, "at": "q = (0, 1/11, 0)", "equivalent_wavevectors": 2, "frequency_cm-1": 22, "speed_km_per_s": 4.0, "lifetime_ps": 190, "percent_of_heat": 3.3}, {"branch": 3, "at": "q = (1/5, 0, 0)", "equivalent_wavevectors": 2, "frequency_cm-1": 24, "speed_km_per_s": 4.1, "lifetime_ps": 180, "percent_of_heat": 3.3}, {"branch": 1, "at": "q = (0, 0, 1/11)", "equivalent_wavevectors": 2, "frequency_cm-1": 13, "speed_km_per_s": 2.6, "lifetime_ps": 350, "percent_of_heat": 2.7}, {"branch": 3, "at": "q = (1/5, 0, −1/11)", "equivalent_wavevectors": 2, "frequency_cm-1": 28, "speed_km_per_s": 4.3, "lifetime_ps": 92, "percent_of_heat": 2.0}, {"branch": 3, "at": "q = (1/5, 1/11, 0)", "equivalent_wavevectors": 4, "frequency_cm-1": 36, "speed_km_per_s": 4.2, "lifetime_ps": 58, "percent_of_heat": 2.0}, {"branch": 3, "at": "q = (1/5, 1/11, −1/11)", "equivalent_wavevectors": 4, "frequency_cm-1": 38, "speed_km_per_s": 4.4, "lifetime_ps": 51, "percent_of_heat": 1.9}, {"branch": 2, "at": "q = (1/5, 1/11, −1/11)", "equivalent_wavevectors": 4, "frequency_cm-1": 20, "speed_km_per_s": 2.7, "lifetime_ps": 130, "percent_of_heat": 1.9}, {"branch": 3, "at": "q = (0, 0, 1/11)", "equivalent_wavevectors": 2, "frequency_cm-1": 26, "speed_km_per_s": 4.3, "lifetime_ps": 85, "percent_of_heat": 1.8}], "heat_capacity_weighted_anharmonic_linewidth_percent_of_frequency": 2.1, "cubic_forces_at_classical_thermal_displacements_percent_of_harmonic": 22, "four_phonon_percent_of_heat_carrying_phonons_scattering": 12, "tunnelling_percent_of_conductivity": 1}, "ground_state": {"method": "r²SCAN", "program": "dft", "energy_above_hull_meV_per_atom": 58, "magnetic_order": "none"}, "notes_on_the_results": {"notes": ["The direction of the lowest principal value lies 25° from the normal to b and c.", "The conductivity would be 15% higher without four-phonon scattering, and 1% lower in the relaxation-time approximation.", "Our own correction for the longest sound waves, which phono3py's mesh samples poorly, gives 15% of the conductivity.", "By the fitted force constants, the lowest optical mode at Γ is 66 cm⁻¹, with 41% of its kinetic energy on Te, 33% on Cu and 18% on Zn; and the lowest mode of the waves that double the cell, at q = (1/2, 1/2, 1/2), is 49 cm⁻¹, with 44% of its kinetic energy on Te and 38% on Cu. A mode can be low because its atoms are heavy, so these shares needn't show which atom is held most loosely.", "A separate calculation of its harmonic spectrum, by frozen waves, found no imaginary mode at its own wavevectors."]}, "run_times": {"this_property": ["Drawing of randomly displaced supercells: 1 s on 4 vCPUs (Intel Xeon).", "r²SCAN single point, 182 runs: from 13 s (24 atoms, 40 k-points) to 61 s (40 atoms, 60 k-points) on 16 vCPUs (AMD EPYC), summing to 81 min.", "r²SCAN DFPT permittivity and Born charges with their ground state (8 atoms, 216 k-points, further k-points of its own for the field's response): 1.8 min on 16 vCPUs (AMD EPYC).", "phono3py and FourPhonon, phonon Boltzmann transport with three-phonon scattering and randomly sampled four-phonon processes, after a fit of force constants to given forces (8 atoms, 1,210 three-phonon q-points): 5.2 min on 16 vCPUs (AMD EPYC).", "Together these used 24 vCPU-hours."]}}